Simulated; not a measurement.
{"formula": "AgMg2GaTe4", "space_group": "I-42m", "property": "spin–orbit splittings at the band edges", "method": {"name": "r²SCAN with spin–orbit coupling", "program": "dft", "known_error": "In our tests on 11 semiconductors with no atom heavier than tellurium, r²SCAN's split-off energies were typically 5% under the measured ones (in Carrier and Wei, arXiv:cond-mat/0403409), while its gaps are usually too narrow, and its spin splittings have had only one test against measurement (Sakano et al., arXiv:1205.3005)."}, "notes": ["The bands, and so the gap, were made self-consistent with spin–orbit coupling, with no atom moved.", "Coordinates of k are in the reciprocal axes of the conventional cell.", "The remaining notes are on the crystal's structure and ground state.", "r²SCAN+rVV10 puts Cu's and Ag's filled d levels too high, so such a compound's gap is typically 0.6 to 1.1 eV too narrow, and can close.", "With spin–orbit coupling a gap in r²SCAN+rVV10 is usually too narrow, so it needn't be nearer the real one than the gap without."], "values": {"r²SCAN_gap_without_the_coupling_eV": 1.77, "r²SCAN_gap_with_the_coupling_eV": 1.58, "valence_top_at": "near k = (0.01, 0, 0)", "conduction_bottom_at": "Γ", "valence_split_off_energy_eV": 0.68, "valence_spin_splitting_meV": 5, "valence_spin_splitting_coefficient_α_eV_Å": 0.22, "conduction_spin_splitting_meV": 0, "conduction_spin_splitting_coefficient_α_eV_Å": 0.06}, "structure": {"cell": {"a": 6.402, "c": 12.402}, "sites": [["Ag", "2a", 0, 0, 0], ["Mg", "4d", 0, 0.5, 0.25], ["Ga", "2b", 0, 0, 0.5], ["Te", "8i", 0.2385, 0.2385, 0.3793]], "relaxed_in": "r²SCAN+rVV10", "starting_structure": "a calculated one from the Alexandria database"}, "ground_state": {"method": "r²SCAN+rVV10", "program": "dft", "energy_above_hull_meV_per_atom": 15, "magnetic_order": "none"}, "notes_on_the_results": {"notes": ["Without the coupling, the valence edge at Γ has three levels within 99 meV. With it, the second pair of levels there lies 66 meV lower than the first, and the third 721 meV lower. That fits one threefold level which the crystal field has split, with a split-off energy of 684 meV, though the levels' orbitals weren't examined.", "Without the coupling, the conduction edge isn't a threefold level that lies clear of the other bands, so it gets no split-off energy.", "Spins at the valence edge: the band's two branches lie 4.6 meV apart. The edge lies 0.010 Å⁻¹ from Γ, where time reversal makes them meet, and 1.3 meV higher than the band there. Near Γ they part by 2αk, with a linear coefficient α of 0.22 eV Å across [0 0 1] and next to nothing along it. The spins turn the opposite way to k as k goes round the point, in Dresselhaus's pattern. Their component along any one axis makes up at most 50% of their squared length, with each direction of k weighted by its splitting squared.", "Spins at the conduction edge: the band's two branches lie within 1 meV of each other. Near Γ they part by 2αk, with a linear coefficient α of 0.06 eV Å across [0 0 1] and next to nothing along it. The spins turn the opposite way to k as k goes round the point, in Dresselhaus's pattern. Their component along any one axis makes up at most 50% of their squared length, with each direction of k weighted by its splitting squared."]}, "run_times": {"this_property": ["r²SCAN single point, 2 runs (8 atoms): 7 s (36 k-points) and 12 s (147 k-points) on 4 vCPUs (AMD EPYC).", "r²SCAN single point with band energies, 2 runs (8 atoms, 36 k-points): 7 s (bands at 3 k-points) and 16 s (bands at 39 k-points) on 4 vCPUs (AMD EPYC).", "r²SCAN+SOC single point with band energies (8 atoms, 36 k-points, with a search for the band edges): 3.0 min on 16 vCPUs (Intel Xeon).", "Together these used 50 vCPU-minutes."]}}